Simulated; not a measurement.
{"formula": "C15H12N4", "space_group": "P-1", "property": "Bader charges", "method": {"name": "r²SCAN+rVV10, with Bader's analysis of the density", "program": "our DFT code", "known_error": "In our tests on over 100 crystals, our DFT code's and VASP's mean charges of an element differed by 0.01 e in the median, and by about 0.3 e at most, in perchlorates, where our DFT code's match a calculation with all the electrons."}, "notes": ["Sites are numbered by element in the order of the structure's list, and are given only where an element's atoms differ by 0.05 e or more.", "A Bader charge is not an oxidation state: in a salt it's usually smaller, and in an alloy it also counts how the atoms share the space.", "Our own script averages the atoms' charges, and gives any maximum of the density on a bond between two like atoms of a non-metal or metalloid to those atoms.", "The remaining notes are on the crystal's structure and ground state.", "In a crystal of molecules, the gap in r²SCAN+rVV10 was typically 35 to 45% narrower than by G₀W₀ in our tests."], "values": {"mean_charges_e": {"C": 0.28, "H": 0.07, "N": -1.26}, "charges_of_unlike_sites_e": {"C1": 0.02, "C2": 0.02, "C3": 0.01, "C4": 0.0, "C5": 0.0, "C6": -0.04, "C7": -0.03, "C8": -0.03, "C9": 0.57, "C10": -0.05, "C11": 0.66, "C12": 0.66, "C13": 0.95, "C14": 0.95, "C15": 0.56, "H1": 0.03, "H2": 0.03, "H3": 0.03, "H4": 0.03, "H5": 0.13, "H6": 0.09, "H7": 0.13, "H8": 0.09, "H9": 0.09, "H10": 0.09, "H11": 0.05, "H12": 0.03}, "mean_basin_volumes_Å3": {"C": 9.6, "H": 6.2, "N": 18.9}}, "structure": {"cell": {"a": 6.606, "b": 8.788, "c": 10.667, "alpha": 90.37, "beta": 103.27, "gamma": 99.64}, "sites": [["C", "2i", 0, 0.0255, 0.2505], ["C", "2i", 0.2023, 0.1467, 0.2854], ["C", "2i", 0.2052, 0.9084, 0.785], ["C", "2i", 0.2279, 0.2532, 0.1787], ["C", "2i", 0.232, 0.8065, 0.679], ["C", "2i", 0.2433, 0.1979, 0.0591], ["C", "2i", 0.2374, 0.65, 0.6956], ["C", "2i", 0.2359, 0.4118, 0.195], ["C", "2i", 0.2571, 0.2997, 0.9609], ["C", "2i", 0.253, 0.8638, 0.56], ["C", "2i", 0.2536, 0.5037, 0.0909], ["C", "2i", 0.2616, 0.561, 0.5933], ["C", "2i", 0.2699, 0.4002, 0.6101], ["C", "2i", 0.2692, 0.6677, 0.1071], ["C", "2i", 0.2772, 0.7648, 0.4643], ["H", "2i", 0.0059, 0.0492, 0.6686], ["H", "2i", 0.0091, 0.9516, 0.1701], ["H", "2i", 0.208, 0.2144, 0.3728], ["H", "2i", 0.2116, 0.8437, 0.8725], ["H", "2i", 0.2275, 0.5977, 0.7866], ["H", "2i", 0.2437, 0.0759, 0.0426], ["H", "2i", 0.2321, 0.4642, 0.2869], ["H", "2i", 0.2655, 0.2581, 0.8665], ["H", "2i", 0.2532, 0.9855, 0.5431], ["H", "2i", 0.2957, 0.8075, 0.3716], ["H", "2i", 0.3383, 1.0052, 0.806], ["H", "2i", 0.3362, 0.085, 0.3066], ["N", "2i", 0.2601, 0.4508, 0.9739], ["N", "2i", 0.2769, 0.2711, 0.6264], ["N", "2i", 0.2805, 0.6146, 0.4785], ["N", "2i", 0.286, 0.8001, 0.1218]], "relaxed_in": "r²SCAN+rVV10", "starting_structure": "a measured one from the Crystallography Open Database"}, "ground_state": {"method": "r²SCAN+rVV10", "program": "our DFT code", "energy_above_hull_meV_per_atom": 247, "magnetic_order": "none"}, "notes_on_the_results": {"notes": ["The remaining notes are on the crystal's structure and ground state.", "Its volume ends 7% smaller than in the measured structure from which it began. The calculation leaves out thermal and zero-point expansion."]}, "run_times": {"this_property": ["Our DFT code, r²SCAN+rVV10 single point with Bader charges (62 atoms, 72 k-points): 40 s on 16 vCPUs (AMD EPYC)."]}}